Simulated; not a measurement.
{"formula": "CuCrTiS4", "space_group": "Pnma", "property": "electric field gradients and quadrupole couplings", "method": {"name": "r²SCAN", "program": "dft", "known_error": "In our tests on 74 crystals, none a known magnet or with a U, 83 quadrupole couplings lay typically 10% from the measured ones, but small ones can be far off, and in four salts with nearly degenerate d orbitals Fe's Mössbauer splittings were mostly 1.6 to 3 times too large."}, "notes": ["The gradients are for atoms at rest. Vzz is the tensor's principal value of largest size. A coupling is the size of eQVzz/h, for the isotope's tabulated quadrupole moment Q (Stone, IAEA, INDC(NDS)-0833, 2021). A site's number counts its element's sites in the structure's order.", "The remaining notes are on the crystal's structure and ground state.", "r²SCAN can choose the wrong magnetic order, or give one to a crystal that really has none."], "caution": "Some of these results are doubtful; see the notes after them.", "structure": {"cell": {"a": 11.894, "b": 7.087, "c": 5.753}, "sites": [["Cu", "4c", 0.0951, 0.25, 0.4066], ["Cr", "4a", 0, 0, 0], ["Ti", "4c", 0.2489, 0.25, 0.0376], ["S", "4c", 0.0852, 0.25, 0.7892], ["S", "4c", 0.4179, 0.25, 0.2631], ["S", "8d", 0.168, 0.5081, 0.2426]], "relaxed_in": "r²SCAN", "starting_structure": "a calculated one from the Materials Project"}, "values": {"sites": {"Cu": {"Vzz_1e21_V_per_m2": 1.3, "asymmetry": 0.22, "Vzz_axis": "along b", "isotope": "63Cu", "quadrupole_coupling_size_MHz": 6.92, "highest_NQR_line_MHz": 3.49}, "Cr": {"Vzz_1e21_V_per_m2": -2.46, "asymmetry": 0.44, "isotope": "53Cr", "quadrupole_coupling_size_MHz": 8.93, "highest_NQR_line_MHz": 4.6}, "Ti": {"Vzz_1e21_V_per_m2": -1.63, "asymmetry": 0.99, "isotope": "49Ti", "quadrupole_coupling_size_MHz": 9.72, "highest_NQR_line_MHz": 1.86}, "S1": {"Vzz_1e21_V_per_m2": -2.39, "asymmetry": 0.13, "isotope": "33S", "quadrupole_coupling_size_MHz": 4.02, "highest_NQR_line_MHz": 2.01}, "S2": {"Vzz_1e21_V_per_m2": -2.1, "asymmetry": 0.2, "isotope": "33S", "quadrupole_coupling_size_MHz": 3.53, "highest_NQR_line_MHz": 1.77}, "S3": {"Vzz_1e21_V_per_m2": 2.25, "asymmetry": 0.51, "isotope": "33S", "quadrupole_coupling_size_MHz": 3.77, "highest_NQR_line_MHz": 1.97}}}, "ground_state": {"method": "r²SCAN", "program": "dft", "energy_above_hull_meV_per_atom": 59, "magnetic_order": "antiferromagnetic"}, "notes_on_the_results": {"notes": ["By Löwdin's projections, Cu's d orbitals hold 9.68 electrons, and dxy + dx²−y² − (dxz + dyz)/2 − dz² is +0.05, with z along the axis of Vzz. These counts move charge from anions to cations, so they compare only between sites with like neighbours, and to about 0.03 electron. A positive imbalance makes Vzz more positive, but uneven p orbitals, which aren't counted, often outweigh it.", "The gradients are those of the magnetic state, whose order, uneven filling of the orbitals or slight distortion can give a site a gradient or an asymmetry that the structure's symmetry forbids. Where it makes a site's atoms differ, the largest is given. Vzz runs from −1.63 to +1.63 at Ti, from −2.39 to −2.32 at S1 and from −2.10 to −2.02 at S2. An NQR line leaves out the hyperfine field of that order, which would split it.", "Where the asymmetry is near 1, Vzz's sign and axis say little.", "The remaining notes are on the crystal's structure and ground state.", "The crystal lies 59 meV per atom above another structure of this formula, one from the Materials Project in space group Imma.", "Without a U, the gap in r²SCAN of a compound with moments on an open d shell can be several times too narrow."]}, "run_times": {"this_property": ["r²SCAN single point with electric field gradients (56 atoms, 48 k-points, spin-polarised): 86 s on 16 vCPUs (AMD EPYC).", "r²SCAN single point (56 atoms, 48 k-points, spin-polarised): 2.6 min on 16 vCPUs (AMD EPYC).", "Together these used 65 vCPU-minutes."]}}